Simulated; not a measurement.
{"formula": "HfCo2Pd", "space_group": "P4/mmm", "property": "relaxed structure and formation energy", "method": {"name": "r²SCAN", "program": "dft", "known_error": "On magnetic metals in our tests, it missed measured formation enthalpies by 0.08 eV per atom and volumes by 2% on average. Its competing phases and elements may have used any of our builds. Put on one zero, their energies agreed within 0.13 meV per atom in nine of ten, but about one magnetic run in fifty ended in another state."}, "notes": ["A learned potential took the relaxation's first steps, and DFT finished it. No distortion of lower symmetry was looked for, except any that an order of spins or orbitals brings, so the crystal may be unstable against one.", "The values with spin–orbit coupling rest on a further run, with no atom moved and the spins started along c. All the others leave it out.", "The hull is built from a list of measured and predicted phases of these elements, in the same method. Most of those were relaxed by a learned potential and then loosely by DFT, which in a few left the potential's cell as it was.", "In our tests the cohesive energies of 22 transition metals missed by 0.4 eV per atom on average, and a compound carries its elements' errors in proportion.", "The states at the Fermi level are averaged over about 0.1 eV.", "Our list of phases has no other structure of this formula, so none was compared.", "r²SCAN puts the magnetic metals Cr, Fe and Co too low in energy beside many of their compounds, so one that has been made can seem unstable, most of all where that element is among its competing phases. In our tests, the formation energies of CoSb, Co₂P, Zr₂Co, HfCo₂, FeGe, FeSi and Cr₃Si lay about 0.1 to 0.2 eV per atom above measured ones, but those of Pt's alloys with Cr or Fe (CrPt₃, FePt, FePt₃ and Fe₃Pt) lay about as far below.", "r²SCAN can give a metal moments that are too large, or that the real one lacks, and can choose the wrong order."], "values": {"formation_energy_eV_per_atom": -0.31, "energy_above_hull_meV_per_atom": 144, "cohesive_energy_eV_per_atom": 5.29, "band_gap_eV": 0.0, "states_at_fermi_level_per_eV_per_atom": 0.51, "unenhanced_sommerfeld_coefficient_mJ_per_K2_per_mol_of_atoms": 1.2, "density_g_per_cm3": 11.97, "volume_Å3_per_atom": 13.97, "magnetic_order": "ferromagnetic", "kind_of_order_is_decided_in_this_method": true, "net_moment_μB_per_formula_unit": 1.83, "formation_energy_with_spin_orbit_eV_per_atom": -0.315, "band_gap_with_spin_orbit_eV": 0.0, "states_at_fermi_level_with_spin_orbit_per_eV_per_atom": 0.5, "dimensions_of_bonding": 3, "is_polar": false, "nearest_neighbours_Å": {"Co–Co": 2.69, "Hf–Pd": 2.69}, "neighbours": {"Hf": "4 Pd at 2.69 Å and 8 Co at 2.71 Å [cuboctahedron]", "Co": "4 Co at 2.69 Å, 4 Hf at 2.71 Å and 4 Pd at 2.71 Å [cuboctahedron]", "Pd": "4 Hf at 2.69 Å and 8 Co at 2.71 Å [cuboctahedron]"}, "shortest_distances_of_other_pairs_Å": {"Hf–Hf": 3.8, "Pd–Pd": 3.8}, "lowest_mixture_of_other_formulas": [{"formula": "Hf6Co23", "space_group": "Fm-3m", "share_of_atoms": 0.569, "formation_energy_eV_per_atom": -0.211, "structure_is_from": "the Materials Project"}, {"formula": "HfPd3", "space_group": "P6_3/mmc", "share_of_atoms": 0.333, "formation_energy_eV_per_atom": -0.881, "structure_is_from": "the Materials Project"}, {"formula": "HfCo", "space_group": "Pm-3m", "share_of_atoms": 0.098, "formation_energy_eV_per_atom": -0.412, "structure_is_from": "the Materials Project"}], "energy_above_that_mixture_meV_per_atom": 144}, "structure": {"cell": {"a": 3.799, "c": 3.871}, "sites": [["Hf", "1a", 0, 0, 0], ["Co", "2e", 0, 0.5, 0.5], ["Pd", "1c", 0.5, 0.5, 0]], "relaxed_in": "r²SCAN", "before_relaxation": {"source": "a calculated one from the Alexandria database", "space_group": "P4/mmm", "cell": {"a": 3.856, "c": 3.777}, "sites": [["Hf", "1a", 0, 0, 0], ["Co", "2e", 0, 0.5, 0.5], ["Pd", "1c", 0.5, 0.5, 0]]}}, "notes_on_the_results": {"notes": ["The formation energy is relative to hcp Hf, ferromagnetic fcc Co (lower in r²SCAN than its usual form) and fcc Pd (ferromagnetic in r²SCAN, unlike the real metal; the moments lower that metal by about 10 meV per Pd atom)."]}, "run_times": {"relaxation_and_ground_state": ["The learned potential PET-OMat, first guess at the structure, which DFT may not use (4 atoms): 9 s on 4 vCPUs (AMD EPYC).", "r²SCAN single point, 14 runs: from 8 s (4 atoms, 768 k-points, light settings) to 52 s (16 atoms, 192 k-points, spin-polarised, light settings) on 4 vCPUs (Intel Xeon), summing to 6.3 min.", "r²SCAN single point, 2 runs (16 atoms, spin-polarised): 22 s (256 k-points, light settings) and 96 s (972 k-points) on 16 vCPUs (Intel Xeon).", "r²SCAN relaxation (4 atoms, 686 k-points, spin-polarised, 5 steps): 25 s on 4 vCPUs (Intel Xeon).", "r²SCAN relaxation, 5 runs (spin-polarised, 5 steps): from 16 s (8 atoms, 7×7×7 k-mesh) to 44 s (4 atoms, 3,888 k-points) on 16 vCPUs, summing to 2.3 min.", "r²SCAN single point with band energies (4 atoms, 3,888 k-points, bands at 322 k-points, spin-polarised): 14 s on 16 vCPUs (AMD EPYC).", "r²SCAN single point with density of states (4 atoms, 2,662 k-points, spin-polarised): 39 s on 4 vCPUs (Intel Xeon).", "r²SCAN+SOC single point with density of states (4 atoms, 2,662 k-points): 41 s on 16 vCPUs (Intel Xeon).", "Together these used 1.9 vCPU-hours."]}}